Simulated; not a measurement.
{"formula": "CrRh2Al8", "space_group": "Immm", "property": "electric field gradients and quadrupole couplings", "method": {"name": "r²SCAN", "program": "dft", "known_error": "In our tests on 74 crystals, none a known magnet or with a U, 83 quadrupole couplings lay typically 10% from the measured ones, but small ones can be far off, and in four salts with nearly degenerate d orbitals Fe's Mössbauer splittings were mostly 1.6 to 3 times too large."}, "notes": ["The gradients are for atoms at rest. Vzz is the tensor's principal value of largest size. A coupling is the size of eQVzz/h, for the isotope's tabulated quadrupole moment Q (Stone, IAEA, INDC(NDS)-0833, 2021). A site's number counts its element's sites in the structure's order.", "The gradients are those of the magnetic state, whose order, uneven filling of the orbitals or slight distortion can give a site a gradient or an asymmetry that the structure's symmetry forbids. Where it makes a site's atoms differ, the largest is given. An NQR line leaves out the hyperfine field of that order, which would split it.", "The remaining notes are on the crystal's structure and ground state.", "r²SCAN puts the magnetic metals Cr, Fe and Co too low in energy beside many of their compounds, so one that has been made can seem unstable, most of all where that element is among its competing phases.", "r²SCAN can give a metal moments that are too large, or that the real one lacks, and can choose the wrong order."], "caution": "Some of these results are doubtful; see the notes after them.", "values": {"sites": {"Cr": {"Vzz_1e21_V_per_m2": -2.46, "asymmetry": 0.33, "isotope": "53Cr", "quadrupole_coupling_size_MHz": 8.94, "highest_NQR_line_MHz": 4.55}, "Rh": {"Vzz_1e21_V_per_m2": -6.44, "asymmetry": 0.68}, "Al1": {"Vzz_1e21_V_per_m2": -1.94, "asymmetry": 0.3, "Vzz_axis": "along c", "isotope": "27Al", "quadrupole_coupling_size_MHz": 6.87, "highest_NQR_line_MHz": 2.03}, "Al2": {"Vzz_1e21_V_per_m2": 3.74, "asymmetry": 0.5, "Vzz_axis": "along b", "isotope": "27Al", "quadrupole_coupling_size_MHz": 13.3, "highest_NQR_line_MHz": 3.81}, "Al3": {"Vzz_1e21_V_per_m2": 1.43, "asymmetry": 0.73, "Vzz_axis": "at 38° to its shortest bond (to Rh)", "isotope": "27Al", "quadrupole_coupling_size_MHz": 5.06, "highest_NQR_line_MHz": 1.4}}}, "structure": {"cell": {"a": 4.004, "b": 7.384, "c": 10.94}, "sites": [["Cr", "2a", 0, 0, 0], ["Rh", "4i", 0, 0, 0.2991], ["Al", "4h", 0, 0.1904, 0.5], ["Al", "4j", 0.5, 0, 0.1449], ["Al", "8l", 0, 0.2767, 0.1585]], "relaxed_in": "r²SCAN", "starting_structure": "a calculated one from the Alexandria database"}, "ground_state": {"method": "r²SCAN", "program": "dft", "energy_above_hull_meV_per_atom": 37, "magnetic_order": "antiferromagnetic"}, "notes_on_the_results": {"notes": ["By Löwdin's projections, Al1's p orbital along the axis of Vzz holds 0.79 electrons, and the two across it 0.71 each on average; Al2's p orbital along the axis of Vzz holds 0.55 electrons, and the two across it 0.76 each on average; Al3's p orbital along the axis of Vzz holds 0.67 electrons, and the two across it 0.76 each on average. These counts move charge from anions to cations, so they compare only between sites with like neighbours, and to about 0.03 electron. In our tests such counts followed large changes of a gradient, but not always those of about 10%.", "At Cr and Rh, a coarser mesh of k-points may change the gradient by up to a quarter, or by 0.04 × 10²¹ V/m² where it is small."]}, "run_times": {"this_property": ["r²SCAN single point with electric field gradients, 2 runs (22 atoms, spin-polarised): 24 s (270 k-points) and 34 s (528 k-points) on 16 vCPUs (AMD EPYC).", "r²SCAN single point (22 atoms, 270 k-points, spin-polarised): 40 s on 16 vCPUs (AMD EPYC).", "Together these used 26 vCPU-minutes."]}}